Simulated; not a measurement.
{"formula": "HgCd3Se4", "space_group": "P-43m", "property": "point defect", "of": {"defect": "F on Se's site"}, "method": {"name": "HSE06 supercell at one k-point, with the atoms held where r²SCAN+rVV10 left them after a search in PBEsol, and corrected for its size", "program": "VASP 6.6.1, with our DFT code for the band gap and the permittivities, and pydefect 0.10.1 for the correction"}, "notes": ["Charges from +1 to −1 were calculated, in a supercell of 48 atoms whose images lie 10.6 Å apart. There, at one mean-value k-point, away from Γ, VASP relaxed twelve defect structures with PBEsol, and then, with r²SCAN+rVV10, the best at each charge that the defect held. A relaxation stops, often at its first step in the second functional, once it is predicted to gain under 4 meV more in the first or 8 meV in the second, and that gain is counted. One that runs out of steps may have up to 50 meV left. The size correction (after Kumagai and Oba) uses a static permittivity of 13.1.", "Only the nearest neighbours are listed, so longer bonds may be left out.", "A shallow level's depth isn't the hybrid's own, since the model takes its mass and permittivity from the study in r²SCAN.", "The remaining notes are on the crystal's structure and ground state.", "Without spin–orbit coupling, a narrow gap in r²SCAN+rVV10 of a compound of Sb, Te, Hg or Tl can be too wide as well as too narrow.", "With spin–orbit coupling a gap in r²SCAN+rVV10 is usually too narrow, so it needn't be nearer the real one than the gap without."], "structure": {"cell": {"a": 6.112}, "sites": [["Hg", "1a", 0, 0, 0], ["Cd", "3c", 0, 0.5, 0.5], ["Se", "4e", 0.2516, 0.2516, 0.2516]], "relaxed_in": "r²SCAN+rVV10", "starting_structure": "a calculated one from the Alexandria database"}, "values": {"host_band_gap_eV": 1.07, "stable_charges": [1, 0], "transition_levels": [{"charges": "+1/0", "above_valence_band_eV": 1.07, "below_conduction_band_eV": 0.0, "kind": "shallow donor"}]}, "ground_state": {"method": "r²SCAN+rVV10", "program": "our DFT code", "energy_above_hull_meV_per_atom": 9, "magnetic_order": "none"}, "notes_on_the_results": {"notes": ["VASP then ran HSE06 on three of the defect's structures and on the perfect cell, with the atoms held. Those are the states that were stable in r²SCAN or might become so, and the hybrid hasn't tested any other charge. The valence-band top is the perfect cell's highest level, moved by r²SCAN's step from its k-point to the true top, and the gap of 1.1 eV is HSE06's by our DFT code. These values leave out spin–orbit coupling, which narrows the ground state's gap by 0.11 eV.", "As the Fermi level rises through the gap, the defect's charge goes from +1 to 0. (+1/0) is shallow: no deeper state of its electron was found, and a hydrogen-like model with a calculated band mass of 0.084 free-electron masses binds it by under 0.01 eV. No negative state was found to be stable in the gap (though the crossing (+1/−1) lies only 0.41 eV inside the conduction band).", "Counting from the valence-band top, the study from r²SCAN+rVV10's energies, in the same gap, has (+1/0) shallow, under 0.01 eV from the conduction-band bottom by a hydrogen-like model.", "At a charge of +1, it has 3 Cd at 2.35 Å, where Se had 3 Cd at 2.64 Å and 1 Hg at 2.66 Å (of which 1 Hg is now 3.72 Å away), and lies 0.5 Å off the site."], "on_the_method": {"known_error": "Twenty donors' levels were 0.13 eV from measured ones on average, but the eight deeper than 0.1 eV were 0.3 off and the worst 1.2."}}, "run_times": {"this_property": ["Our DFT code, r²SCAN single point, 2 runs (8 atoms): 7 s (54 k-points) and 10 s (256 k-points) on 4 vCPUs (AMD EPYC).", "Our DFT code, r²SCAN single point with band energies, 2 runs (8 atoms, 5×5×5 k-mesh): 6 s (bands at 2 k-points) and 14 s (bands at 36 k-points) on 4 vCPUs (AMD EPYC).", "Our DFT code, HSE06 single point (8 atoms, 5×5×5 k-mesh): 26 s on 16 vCPUs (AMD EPYC).", "Our DFT code, r²SCAN single point with band energies (8 atoms, 5×5×5 k-mesh, bands at 4 k-points): 6 s on 4 vCPUs (Intel Xeon 6975P-C).", "Our DFT code, r²SCAN DFPT Γ-point phonons, permittivity and Born charges with their ground state (8 atoms, 256 k-points, further k-points of its own for the field's response): 2.3 min on 4 vCPUs (AMD EPYC 9R45).", "pydefect, finite-size charge corrections, 13 runs: 2 to 5 s each on 4 vCPUs, summing to 46 s.", "Its runs, timed or not, include those on the perfect crystal, and the semilocal search for the defect's structures."]}}